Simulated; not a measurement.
{"formula": "Au5In2Ga", "space_group": "P1", "property": "relaxed structure and formation energy", "method": {"name": "r²SCAN", "program": "dft", "known_error": "On alloys and other crystals with few anions or none in our tests, it missed measured formation enthalpies by 0.05 eV per atom and volumes by 1.5% on average. Its competing phases and elements may have used any of our builds. Put on one zero, their energies agreed within 0.13 meV per atom in nine of ten, but about one magnetic run in fifty ended in another state."}, "notes": ["DFT took every step of the relaxation. No distortion of lower symmetry was looked for, except any that an order of spins or orbitals brings, so the crystal may be unstable against one.", "The values with spin–orbit coupling rest on a further run, with no atom moved. All the others leave it out.", "The hull is built from a list of measured and predicted phases of these elements, in the same method. Most of those were relaxed by a learned potential and then loosely by DFT, which in a few left the potential's cell as it was.", "In our tests the cohesive energies of 22 transition metals missed by 0.4 eV per atom on average, and a compound carries its elements' errors in proportion.", "The states at the Fermi level are averaged over about 0.1 eV.", "A label such as Au1 counts that element's sites, in the structure's order.", "The formation energy is relative to fcc Au, tetragonal In and α-Ga.", "Our list of phases has no other structure of this formula, so none was compared."], "caution": "Some of these results are doubtful; see the notes after them.", "values": {"formation_energy_eV_per_atom": -0.156, "energy_above_hull_meV_per_atom": 43, "cohesive_energy_eV_per_atom": 3.25, "band_gap_eV": 0.0, "states_at_fermi_level_per_eV_per_atom": 0.33, "unenhanced_sommerfeld_coefficient_mJ_per_K2_per_mol_of_atoms": 0.77, "density_g_per_cm3": 13.62, "volume_Å3_per_atom": 19.57, "magnetic_order": "none", "formation_energy_with_spin_orbit_eV_per_atom": -0.157, "band_gap_with_spin_orbit_eV": 0.0, "states_at_fermi_level_with_spin_orbit_per_eV_per_atom": 0.33, "dimensions_of_bonding": 3, "is_polar": true, "nearest_neighbours_Å": {"Au–Ga": 2.61, "Au–In": 2.74}, "neighbours": {"Au1": "2 Ga at 2.75 and 2.93 Å, 3 In (1 at 2.81, 1 at 2.85 and 1 at 2.89 Å) and 4 Au at 2.82 to 3.05 Å", "Au2": "1 Ga at 2.61 Å, 6 Au at 2.82 to 2.98 Å and 3 In (1 at 3.01, 1 at 3.26 and 1 at 3.41 Å)", "Au3": "1 Ga at 2.66 Å, 3 In (1 at 2.82, 1 at 2.85 and 1 at 2.89 Å) and 5 Au at 2.83 to 3.07 Å", "Au4": "2 Ga at 2.66 and 3.03 Å, 3 In (2 at 2.82 and 1 at 2.83 Å) and 4 Au at 2.86 to 3.07 Å", "Au5": "3 In (1 at 2.74, 1 at 2.91 and 1 at 3.01 Å), 1 Ga at 2.78 Å and 5 Au at 2.82 to 3.04 Å", "In1": "8 Au at 2.81 to 3.41 Å, 1 Ga at 3.22 Å and 2 In at 3.40 and 3.42 Å", "In2": "7 Au at 2.74 to 3.01 Å, 2 Ga at 3.39 and 3.42 Å and 2 In at 3.40 and 3.42 Å", "Ga": "7 Au at 2.61 to 3.03 Å and 1 In at 3.22 Å"}, "lowest_mixture_of_other_formulas": [{"formula": "Au10In3", "space_group": "P6_3/m", "share_of_atoms": 0.348, "formation_energy_eV_per_atom": -0.131, "structure_is_from": "the Materials Project"}, {"formula": "AuIn", "space_group": "Cmcm", "share_of_atoms": 0.339, "formation_energy_eV_per_atom": -0.28, "structure_is_from": "our own calculations"}, {"formula": "Au3Ga2", "space_group": "Pnma", "share_of_atoms": 0.312, "formation_energy_eV_per_atom": -0.187, "structure_is_from": "Alexandria"}], "energy_above_that_mixture_meV_per_atom": 43}, "structure": {"cell": {"a": 5.34, "b": 5.416, "c": 6.435, "alpha": 110.84, "beta": 112.47, "gamma": 93.41}, "sites": [["Au", "1a", 0, 0, 0], ["Au", "1a", 0.0358, 0.23, 0.4816], ["Au", "1a", 0.2361, 0.8074, 0.6593], ["Au", "1a", 0.4027, 0.4167, -0.0072], ["Au", "1a", 0.6018, 0.1713, 0.6209], ["In", "1a", -0.0198, 0.5656, 0.1398], ["In", "1a", 0.652, 0.612, 0.5113], ["Ga", "1a", 0.5422, 0.9506, 0.1379]], "relaxed_in": "r²SCAN", "before_relaxation": {"source": "a calculated one from the Alexandria database", "space_group": "P1", "cell": {"a": 5.524, "b": 5.527, "c": 5.911, "alpha": 104.46, "beta": 106.83, "gamma": 99.24}, "sites": [["Au", "1a", 0, 0, 0], ["Au", "1a", 0.0469, 0.1136, 0.5141], ["Au", "1a", 0.2108, 0.6801, 0.6837], ["Au", "1a", 0.4384, 0.4043, 0.0118], ["Au", "1a", 0.5708, 0.0881, 0.6138], ["In", "1a", 0.0018, 0.5467, 0.1529], ["In", "1a", 0.6459, 0.5692, 0.5362], ["Ga", "1a", 0.5658, 0.9765, 0.1392]]}}, "notes_on_the_results": {"notes": ["The crystal's relaxation moved far from the starting structure.", "Started from a learned potential's guess instead, DFT relaxes the crystal into another form, which isn't clearly lower.", "No lower state came from starting with parallel spins."]}, "run_times": {"relaxation_and_ground_state": ["The learned potential PET-MAD, first guess at the structure, which DFT may not use (8 atoms): 14 s on 4 vCPUs (AMD EPYC).", "r²SCAN single point, 3 runs (8 atoms): from 24 s (240 k-points, light settings) to 27 s (4×4×4 k-mesh, spin-polarised) on 4 vCPUs (AMD EPYC), summing to 76 s.", "r²SCAN single point, 7 runs (8 atoms): from 11 s (294 k-points, light settings) to 27 s (630 k-points) on 16 vCPUs (AMD EPYC), summing to 2.2 min.", "r²SCAN relaxation, 7 runs (8 atoms): from 13 s (294 k-points, 2 steps) to 82 s (294 k-points, 18 steps) on 16 vCPUs (AMD EPYC), summing to 5.0 min.", "r²SCAN single point with band energies (8 atoms, 336 k-points, bands at 724 k-points): 37 s on 16 vCPUs (AMD EPYC).", "r²SCAN single point with density of states (8 atoms, 160 k-points, 1,280-point k-mesh for the density of states): 21 s on 16 vCPUs (AMD EPYC).", "r²SCAN+SOC single point with density of states (8 atoms, 160 k-points, 1,280-point k-mesh for the density of states): 2.0 min on 16 vCPUs (AMD EPYC).", "Together these used 2.8 vCPU-hours."]}}